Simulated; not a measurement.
{"formula": "Mn5Ge3", "space_group": "C2/c", "property": "magnetic ground state among collinear orders", "method": {"name": "r²SCAN", "program": "dft", "known_error": "On metals of V to Ni other than oxides and halides in our tests, it told rightly whether a magnet has a net moment or is an antiferromagnet in 82 of 96, made strong magnets' net moments 14% too large on average, and gave moments to 13 of 22 that have no magnetic order. Its competing phases and elements may have used any of our builds. Put on one zero, their energies agreed within 0.13 meV per atom in nine of ten, but about one magnetic run in fifty ended in another state."}, "notes": ["The moments are spins alone, and a site's is that within a sphere whose radius is about 0.4 of its atom's shortest bond.", "A label such as Mn1 counts that element's sites, in the structure's order.", "Moments that are too large can reverse the polarisation's sign, as they do in iron.", "In our tests r²SCAN made most magnetic metals' net moments too large, a few by over half. A weak moment can be several times too large, and even a large one may not be real.", "r²SCAN's large moments on Mn made several metals' volumes over 5% too large in our tests."], "caution": "Some of these results are doubtful; see the notes after them.", "structure": {"cell": {"a": 11.656, "b": 7.488, "c": 6.652, "beta": 124.32}, "sites": [["Mn", "4c", 0.25, 0.25, 0], ["Mn", "8f", 0.0853, 0.1913, 0.1628], ["Mn", "8f", 0.1284, 0.4273, 0.5332], ["Ge", "4e", 0, 0.6779, 0.25], ["Ge", "8f", 0.1827, 0.086, 0.5901]], "relaxed_in": "r²SCAN", "starting_structure": "a guess, made by putting other elements into another crystal's structure, and relaxing or resizing it with learned potentials"}, "values": {"magnetic_order": "ferromagnetic", "kind_of_order_is_decided_in_this_method": true, "net_moment_μB_per_formula_unit": 16.81, "magnetisation_T": 1.63, "site_moments_μB": {"Mn1": 3.41, "Mn2": 3.48, "Mn3": 3.37, "Ge1": -0.18, "Ge2": -0.19}, "spin_polarisation_at_fermi_level_percent": -45, "list_of_orders": [{"order": "parallel spins", "energy_meV_per_magnetic_atom": 0}, {"order": "spins opposed in none of the Mn2–Mn3 pairs at 2.71 Å, none of the Mn1–Mn2 pairs at 2.72 Å, none of the Mn2–Mn2 pairs at 2.81 Å and all of the Mn1–Mn3 pairs at 2.87 Å", "energy_meV_per_magnetic_atom": 19.1}, {"order": "spins opposed in all of the Mn2–Mn3 pairs at 2.71 Å, none of the Mn1–Mn2 pairs at 2.72 Å, none of the Mn2–Mn2 pairs at 2.81 Å and all of the Mn1–Mn3 pairs at 2.87 Å", "energy_meV_per_magnetic_atom": 29}]}, "measured": ["Measured on Mn5Ge3 (P63/mcm): saturation magnetisation 1.343 T (bulk material).", "Measured on Mn5Ge3 (P63/mcm): saturation magnetisation 1.24 T.", "Measured on Mn5Ge3 (hexagonal Mn5Si3 (D8_8) type, P63/mcm): saturation moment per atom 1.56 μB (earlier measurement).", "Measured on MnGe0.6 (alloy, P63/mcm): saturation moment per atom 1.762 μB (2 K, magnetization isotherm).", "Measured on Mn5Ge3 (D8_8, P63/mcm): saturation moment per atom 1.56 μB (0 K)."], "ground_state": {"method": "r²SCAN", "program": "dft", "energy_above_hull_meV_per_atom": 63}, "notes_on_the_results": {"notes": ["By their coarse meshes of k-points, the list's energies can be several meV off.", "The polarisation is averaged over about 0.1 eV, and is negative since it favours the minority spin.", "The crystal lies 63 meV per atom above another structure of this formula, one from the Materials Project in space group P6_3/mcm.", "This is the lowest state found from 18 collinear starts. The list's distances and energies, per Mn, are from rougher runs with fewer k-points, on the structure relaxed from parallel spins. With the two compared states relaxed and with the full k-points, the best other state lies 4.3 meV per Mn higher. The list leaves out further states, from +33 up.", "The best other state, which lay at +19.1 meV per Mn in the rougher runs, has relaxed into a structure that differs from the ground state's by a strain of up to 0.9% and shifts of up to 0.11 Å. A start with parallel spins that is relaxed from there reaches no clearly lower form."]}}